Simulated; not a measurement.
{"material": "amorphous SiO₂/largely crystalline HfO₂ with an oxide layer of 75% Na and 25% Dy", "family": "dipole layers between amorphous silica and largely crystalline hafnia", "design": {"dopant": "Na", "codopant": "Dy", "share": 25}, "added_cations_1e14_per_cm2": {"Dy": 1.81, "Na": 5.44}, "method": "Learned potentials made this structure. NEP89 quenched the two films, and PET-MAD relaxed them, and then, with every mass set to 25 u, melted the middle of the stack at 5000 K, held it at 3200 K for 4.5 ps, cooled it to 1400 K in 9 ps and then to 100 K, and relaxed it. r²SCAN in our DFT code at 500 eV (PAW, Γ point, dipole correction) then relaxed it for up to 12 steps, towards 0.12 eV/Å. Atoms tagged 0 stayed where the potentials put them, and those tagged 2 moved as one body. The undoped stacks' and crystalline oxides' values were calculated beforehand in our DFT code, with the same PAW files. A threshold shift is the vacuum step of a blank, which is the same stack with a layer of HfO₂, less this stack's. The learned potential is poor for open 4f shells, so it melted Y in place of Dy, and only the DFT relaxation tells the two apart. There Dy is trivalent, with its 4f electrons held in the core, so their levels are left out of the gap.", "check_against_measurements": "This method missed its check: for six elements, differences between mean shifts were 0.32 V off, where 0.25 was allowed and predicting no change gives 0.44. That supports a large change's direction, and not its size. The other quantities are unchecked. Measured with Dy alone, in other stacks: about −0.25 V from a 1 nm cap, of which an unknown share reached the interface (Van Elshocht et al., Journal of Vacuum Science and Technology B 27, 209, 2009). No measured shift was compared for Na.", "limits": "There is no silicon channel, gate metal or fixed charge, and the layer was put at the interface by hand. The potentials have no explicit long-range electrostatics. PET-MAD's energies favour large dipoles more than r²SCAN's do, so it probably exaggerates differences between layers. The slab's free faces can set its gap. The melt's height is fixed by an assumed volume for each oxide, which the added thickness mostly repeats.", "note": "This is one small glass. Its step scatters from glass to glass by 0.6 to 1.2 V, depending on the layer, so only the mean of many is a prediction. A state's shares are as our DFT code divides it among the atoms, and another division would give other shares.", "caution": "Some of these results are doubtful; see the notes after them.", "zero_of_the_shifts": "The blank only adds HfO₂ to HfO₂, which should shift nothing, yet its vacuum step lies 0.26 ± 0.05 V from that of the stack with no layer, for an unknown cause. So the zero of these shifts is unsure by about that much, and those from the blank were mostly more negative than the measured ones.", "threshold_shift_of_all_cells_V": {"mean": -1.34, "standard_error": 0.082, "cells": 127, "mean_from_the_stack_with_no_layer": -1.087}, "r2SCAN": {"vacuum_step_hafnia_less_silica_eV": 0.465, "slab_gap_eV": 3.608, "highest_filled_state_shares": {"O": 0.95, "Si": 0.0, "Hf": 0.05, "Na": 0.0, "Dy": 0.0}, "lowest_empty_state_shares": {"O": 0.67, "Si": 0.16, "Hf": 0.05, "Na": 0.09, "Dy": 0.02}, "threshold_shift_V": -2.464, "largest_force_left_eV_per_angstrom": 0.069, "dopants": {"Dy": {"effective_coordination_number": 5.11, "oxygen_bond_angstrom": 2.258, "share_of_its_oxygens_on_Si": 0.33, "share_of_its_oxygens_on_Hf": 0.78}, "Na": {"effective_coordination_number": 4.08, "oxygen_bond_angstrom": 2.409, "share_of_its_oxygens_on_Si": 0.62, "share_of_its_oxygens_on_Hf": 0.62}}, "Si_O_Si_bridges": 42, "oxygens_on_one_Si": 12, "O_O_bonds": 0}, "HSE06_on_that_structure": {"vacuum_step_hafnia_less_silica_eV": 0.439, "slab_gap_eV": 4.584}, "structure_from_the_learned_potentials": {"cell_angstrom": [10.5, 10.5, 28.0], "elements": "O O O O Si O O Si O O O Si O O Si O O Si O O O O O O O O O O Si O Si O Si O O Si O Si O O O O Si O Si O O Si O O Si Si Si O O Si O O O O O Si Si O Si Si O Si Si Si O O O O O O O O O O O Hf Hf O Hf Hf O O O O O O O O O O O O O Hf O Hf O Hf O O O Hf O O O O Hf O O O O O Hf O Hf O Hf Hf Hf Hf Hf Hf Hf Hf O O O Hf Hf O O Hf O O O Hf O Hf Na O O Na Dy Na O Na Na Dy O O Na O", "tags": "10111101010011110011001101001001100010001001010101010111000000010100100111211111222121211122212122222212121112221111221211211111212212222222111211111111111111", "positions_angstrom": [[1.25, 2.091, 9.456], [8.316, 8.392, 5.221], [7.448, 4.901, 18.017], [2.137, 0.803, 11.626], [1.636, 2.233, 10.998], [1.868, 9.036, 16.112], [6.318, 6.711, 5.042], [4.258, 3.587, 10.259], [1.421, 1.264, 5.296], [6.213, 0.209, 10.277], [6.534, 1.057, 5.721], [5.37, 5.598, 5.734], [3.765, 10.129, 9.725], [4.174, 4.913, 9.303], [8.365, 8.82, 15.727], [7.244, 2.09, 13.731], [9.181, 1.003, 5.362], [1.27, 0.757, 8.593], [5.276, 3.8, 11.483], [4.495, 2.913, 13.978], [0.269, 9.429, 5.497], [5.67, 9.144, 5.529], [7.749, 7.327, 15.798], [3.336, 7.455, 8.928], [2.613, 5.385, 7.337], [5.393, 8.21, 10.436], [7.86, 4.992, 7.898], [8.038, 2.604, 7.079], [4.986, 4.162, 13.077], [3.978, 0.631, 5.497], [2.709, 4.539, 5.953], [7.429, 10.175, 15.691], [3.859, 8.545, 10.07], [3.137, 3.019, 6.25], [5.168, 0.045, 7.794], [8.206, 8.943, 8.121], [1.09, 9.971, 9.603], [0.126, 0.5, 5.88], [1.202, 4.577, 5.36], [2.591, 0.856, 7.666], [2.816, 3.351, 11.058], [9.595, 8.329, 7.542], [6.825, 8.054, 5.803], [1.907, 3.346, 19.1], [2.78, 1.459, 6.165], [4.62, 2.202, 9.441], [8.992, 4.563, 5.559], [6.719, 9.197, 10.747], [10.44, 6.802, 5.568], [9.539, 3.731, 9.799], [10.389, 5.257, 6.041], [1.572, 9.781, 11.201], [3.793, 6.082, 8.178], [0.444, 9.288, 12.19], [9.308, 6.284, 9.653], [7.779, 3.597, 13.599], [3.939, 5.173, 5.065], [8.042, 10.459, 7.556], [7.034, 8.044, 7.432], [0.086, 0.824, 7.492], [4.993, 6.322, 7.134], [9.786, 8.22, 5.927], [7.77, 4.099, 6.549], [7.993, 8.91, 9.711], [9.235, 4.966, 8.768], [4.982, 0.618, 9.295], [6.305, 4.276, 5.89], [5.329, 0.082, 6.171], [9.924, 4.036, 11.362], [7.97, 1.132, 6.444], [10.423, 5.112, 7.676], [2.69, 8.542, 11.209], [1.164, 4.101, 14.276], [6.943, 1.896, 17.243], [5.673, 7.046, 22.904], [9.832, 6.771, 19.114], [4.754, 3.552, 19.244], [3.798, 0.499, 15.097], [4.549, 8.937, 17.149], [9.134, 9.032, 17.157], [8.436, 1.795, 21.141], [1.716, 8.792, 22.53], [4.302, 0.043, 21.431], [8.791, 3.886, 14.816], [9.549, 3.545, 21.431], [3.227, 3.755, 17.628], [5.714, 5.29, 20.948], [9.865, 1.93, 17.044], [9.401, 8.868, 14.491], [4.661, 5.098, 17.12], [8.115, 7.041, 22.956], [2.863, 0.043, 22.954], [3.187, 5.293, 21.142], [1.793, 0.388, 18.249], [0.422, 7.045, 22.902], [9.851, 3.528, 19.338], [5.673, 3.542, 22.906], [0.465, 8.791, 20.945], [2.864, 3.542, 22.958], [1.715, 5.292, 22.53], [8.114, 0.042, 22.954], [6.968, 8.792, 22.531], [0.878, 0.594, 14.314], [1.716, 1.79, 22.53], [1.53, 7.22, 13.928], [0.464, 5.293, 20.944], [9.62, 0.345, 19.232], [8.467, 6.476, 17.596], [4.481, 7.064, 19.333], [3.186, 1.794, 21.142], [8.438, 8.792, 21.141], [8.435, 5.294, 21.14], [8.414, 0.476, 17.592], [3.843, 5.324, 13.103], [0.399, 5.303, 11.703], [4.414, 0.057, 19.291], [8.114, 3.544, 22.958], [5.714, 1.785, 20.948], [1.814, 5.532, 13.128], [0.463, 1.784, 20.946], [3.183, 10.346, 16.927], [4.296, 1.821, 17.249], [6.966, 1.791, 22.532], [5.567, 8.784, 18.846], [0.852, 9.136, 14.388], [0.575, 5.084, 18.89], [0.56, 1.798, 18.832], [5.706, 5.462, 18.751], [4.301, 3.544, 21.434], [5.618, 1.63, 18.783], [2.864, 7.042, 22.956], [5.714, 8.79, 20.948], [1.88, 2.843, 16.346], [9.552, 0.044, 21.429], [6.966, 5.292, 22.532], [3.186, 8.793, 21.141], [0.423, 3.545, 22.9], [4.301, 7.045, 21.431], [5.674, 0.044, 22.904], [0.422, 0.043, 22.902], [6.915, 7.322, 18.553], [10.398, 3.568, 15.896], [7.26, 8.937, 12.198], [9.552, 7.043, 21.429], [8.526, 0.166, 13.225], [6.904, 10.394, 18.794], [0.356, 2.73, 11.824], [3.261, 7.049, 16.661], [5.817, 1.464, 15.326], [0.704, 7.161, 8.865], [10.066, 5.134, 17.014], [9.286, 7.647, 11.409], [6.669, 7.061, 13.729], [2.421, 2.01, 14.34], [6.469, 4.652, 13.618], [2.132, 5.475, 17.747], [0.474, 8.924, 18.617], [8.569, 3.988, 12.224]]}, "structure_after_r2SCAN": {"cell_angstrom": [10.5, 10.5, 28.0], "elements": "O O O O Si O O Si O O O Si O O Si O O Si O O O O O O O O O O Si O Si O Si O O Si O Si O O O O Si O Si O O Si O O Si Si Si O O Si O O O O O Si Si O Si Si O Si Si Si O O O O O O O O O O O Hf Hf O Hf Hf O O O O O O O O O O O O O Hf O Hf O Hf O O O Hf O O O O Hf O O O O O Hf O Hf O Hf Hf Hf Hf Hf Hf Hf Hf O O O Hf Hf O O Hf O O O Hf O Hf Na O O Na Dy Na O Na Na Dy O O Na O", "tags": "10111101010011110011001101001001100010001001010101010111000000010100100111211111222121211122212122222212121112221111221211211111212212222222111211111111111111", "positions_angstrom": [[1.207, 2.091, 9.449], [8.316, 8.392, 5.221], [7.205, 5.105, 18.001], [2.098, 0.81, 11.586], [1.616, 2.252, 10.986], [1.674, 9.278, 16.141], [6.318, 6.711, 5.042], [4.257, 3.592, 10.238], [1.421, 1.264, 5.296], [6.214, 0.23, 10.269], [6.534, 1.057, 5.721], [5.37, 5.598, 5.734], [3.762, 10.151, 9.719], [4.175, 4.919, 9.287], [8.2, 9.013, 15.692], [7.11, 2.223, 13.666], [9.181, 1.003, 5.362], [1.27, 0.757, 8.593], [5.26, 3.834, 11.46], [4.383, 3.064, 13.944], [0.269, 9.429, 5.497], [5.67, 9.144, 5.529], [7.576, 7.52, 15.738], [3.339, 7.465, 8.918], [2.613, 5.385, 7.337], [5.379, 8.238, 10.429], [7.86, 4.992, 7.898], [8.038, 2.604, 7.079], [4.911, 4.275, 13.02], [3.978, 0.631, 5.497], [2.709, 4.539, 5.953], [7.264, 10.365, 15.613], [3.844, 8.567, 10.064], [3.137, 3.019, 6.25], [5.168, 0.045, 7.794], [8.206, 8.943, 8.121], [1.084, 9.955, 9.569], [0.126, 0.5, 5.88], [1.202, 4.577, 5.36], [2.591, 0.856, 7.666], [2.819, 3.333, 11.004], [9.595, 8.329, 7.542], [6.825, 8.054, 5.803], [1.673, 3.563, 19.06], [2.78, 1.459, 6.165], [4.642, 2.222, 9.405], [8.992, 4.563, 5.559], [6.707, 9.218, 10.742], [10.44, 6.802, 5.568], [9.558, 3.745, 9.8], [10.389, 5.257, 6.041], [1.527, 9.792, 11.183], [3.793, 6.082, 8.178], [0.373, 9.316, 12.139], [9.278, 6.29, 9.649], [7.69, 3.71, 13.535], [3.939, 5.173, 5.065], [8.042, 10.459, 7.556], [7.034, 8.044, 7.432], [0.086, 0.824, 7.492], [4.993, 6.322, 7.134], [9.786, 8.22, 5.927], [7.77, 4.099, 6.549], [7.976, 8.914, 9.705], [9.235, 4.966, 8.768], [4.984, 0.634, 9.292], [6.305, 4.276, 5.89], [5.329, 0.082, 6.171], [9.927, 4.111, 11.363], [7.97, 1.132, 6.444], [10.423, 5.112, 7.676], [2.658, 8.559, 11.185], [1.064, 4.33, 14.282], [6.74, 2.09, 17.201], [5.423, 7.27, 22.873], [9.582, 6.977, 19.078], [4.512, 3.768, 19.207], [3.626, 0.684, 15.092], [4.368, 9.169, 17.116], [8.918, 9.232, 17.141], [8.185, 2.019, 21.111], [1.466, 9.016, 22.5], [4.052, 0.267, 21.4], [8.693, 4.011, 14.748], [9.299, 3.769, 21.4], [3.01, 3.96, 17.603], [5.464, 5.513, 20.917], [9.677, 2.133, 17.01], [9.3, 9.051, 14.504], [4.43, 5.318, 17.094], [7.865, 7.265, 22.926], [2.613, 0.266, 22.924], [2.936, 5.517, 21.112], [1.576, 0.611, 18.256], [0.172, 7.268, 22.872], [9.613, 3.748, 19.296], [5.423, 3.766, 22.875], [0.215, 9.015, 20.915], [2.613, 3.766, 22.928], [1.465, 5.516, 22.5], [7.864, 0.266, 22.924], [6.718, 9.015, 22.501], [0.746, 0.753, 14.175], [1.466, 2.014, 22.5], [1.482, 7.408, 13.923], [0.214, 5.517, 20.913], [9.38, 0.567, 19.204], [8.237, 6.666, 17.565], [4.238, 7.298, 19.288], [2.936, 2.018, 21.111], [8.188, 9.016, 21.111], [8.185, 5.518, 21.11], [8.21, 0.679, 17.564], [3.774, 5.444, 12.98], [0.386, 5.398, 11.678], [4.184, 0.283, 19.23], [7.864, 3.768, 22.927], [5.464, 2.008, 20.918], [1.759, 5.716, 13.138], [0.213, 2.008, 20.916], [3.01, 10.591, 16.969], [4.107, 2.038, 17.21], [6.716, 2.015, 22.502], [5.363, 8.998, 18.823], [0.748, 9.312, 14.398], [0.335, 5.295, 18.866], [0.332, 2.01, 18.828], [5.468, 5.686, 18.726], [4.051, 3.768, 21.404], [5.408, 1.848, 18.755], [2.613, 7.266, 22.925], [5.464, 9.014, 20.917], [1.712, 2.976, 16.3], [9.302, 0.267, 21.398], [6.716, 5.516, 22.502], [2.936, 9.016, 21.11], [0.173, 3.768, 22.869], [4.051, 7.268, 21.401], [5.423, 0.268, 22.873], [0.172, 0.267, 22.872], [6.683, 7.535, 18.493], [10.255, 3.771, 15.893], [7.231, 8.976, 12.2], [9.302, 7.267, 21.398], [8.433, 0.325, 13.207], [6.691, 10.613, 18.764], [0.378, 2.815, 11.836], [3.062, 7.278, 16.74], [5.66, 1.609, 15.297], [0.684, 7.211, 8.997], [9.818, 5.322, 16.983], [9.233, 7.64, 11.5], [6.502, 7.188, 13.739], [2.276, 2.194, 14.329], [6.396, 4.79, 13.543], [1.867, 5.641, 17.65], [0.252, 9.136, 18.605], [8.541, 4.065, 12.178]]}, "notes_on_the_results": {"known_limit": "Where our DFT code holds a lanthanide's 4f shell in the core, it uses pslibrary's PAW files with an added f projector. That projector was set by agreement with VASP, so a repeat in VASP isn't wholly independent. "}, "run_times": ["melt and quench of 2 cells with the learned potential PET-MAD, 64 runs (158 atoms): 2,603 to 5,170 s each on 4 vCPUs (AMD EPYC, Intel Xeon).", "r²SCAN relaxation in our DFT code, 127 runs (158 atoms): 119 to 779 s each on 16 vCPUs (AMD EPYC, Intel Xeon).", "HSE06 single point in our DFT code, 4 runs (158 atoms): 431 to 1,361 s each on 16 vCPUs (AMD EPYC, Intel Xeon)."]}